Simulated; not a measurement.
{"formula": "BaLaPuO6", "space_group": "P-31c", "property": "orbital make-up of the electronic states", "method": {"name": "r²SCAN+U (U = 1 eV on Pu), with Löwdin's projections of the states", "program": "dft", "known_error": "We haven't tested it with a U on an f shell, and without a U another choice of orbitals often changes a share by 10 to 60% of itself, and typically moves a centre by 0.1 eV, or by 0.3 for an early metal's d and 0.7 for a metal's p."}, "notes": ["The DFT code projects the states on free atoms' orbitals, made orthogonal by Löwdin's method, and our own script averages over energy, so counts and shares are approximate.", "A shell's centre is the mean energy of the middle 80% of its filled states, over all its element's atoms, and its marks are the means around their 10% and 90% points. Its count includes its share of the bonds, so a formally empty shell has one too.", "What a shell has below the lowest energy that is counted, as in the 2s bands of N, O and F, is left out, so its count can be short.", "Energies are from the valence-band top, and states are counted down to −12 eV, or −17 for Ba 5p. A shell may have gaps between its marks, so its centre is a mean and needn't be a level. Weight in a distant band can pull a mark far out, and the centre too.", "The U lowers the filled states of the shell that it acts on and raises the empty ones, so these figures depend on its size.", "In reality the 5f states of Pu are much changed by spin–orbit coupling and by correlation, which are left out, so their figures are only a rough guide.", "The shares of the highest filled and the lowest empty state are means over any states that are degenerate with them. Those within 0.3 eV can differ, since a flatter band nearby can outweigh that state.", "The rest of the states lies in shells that aren't named, such as most elements' outer s, or in no orbital, as between the atoms. Most metals' empty p shells aren't projected on, so their neighbours' counts and shares take in part of that weight.", "The empty d shell of Ba is projected on for the shares, and not for the counts.", "The d shells of Ba, La and Pu are wide enough to take in part of the neighbours' states, so their weight in the filled states can be too high.", "The f shell of La is empty in the free atom, so its count is mixed in from other states, and its weight in the filled states depends much on the projection.", "These states are calculated without spin–orbit coupling, which would split Ba 5p.", "The remaining notes are on the crystal's structure and ground state.", "With spin–orbit coupling a gap in r²SCAN+U is usually too narrow, so it needn't be nearer the real one than the gap without.", "r²SCAN+U can choose the wrong magnetic order, or give one to a crystal that really has none."], "caution": "The crystal's structure or ground state is in some doubt; see the notes after the results.", "values": {"filled_shells": {"Ba 5p": {"electrons_per_atom": 5.9, "centre_eV": -10.4, "lower_mark_eV": -10.6, "upper_mark_eV": -9.9}, "La 5d": {"electrons_per_atom": 1.1, "centre_eV": -2.13, "lower_mark_eV": -3.3, "upper_mark_eV": -0.5}, "La 4f": {"electrons_per_atom": 0.2, "centre_eV": -1.18, "lower_mark_eV": -2.7, "upper_mark_eV": -0.4}, "Pu 6d": {"electrons_per_atom": 1.6, "centre_eV": -2.91, "lower_mark_eV": -3.3, "upper_mark_eV": -2.2}, "Pu 5f": {"electrons_per_atom": 4.7, "centre_eV": -1.68, "lower_mark_eV": -2.6, "upper_mark_eV": -0.6}, "O 2p": {"electrons_per_atom": 4.6, "centre_eV": -1.75, "lower_mark_eV": -3.1, "upper_mark_eV": -0.4}}, "shares_within_0.3_eV_of_the_valence_band_top_percent": {"O 2p": 83, "Pu 5f": 6, "Ba 5d": 1, "La 5d": 1, "La 4f": 1, "the rest": 8}, "shares_within_0.3_eV_of_the_conduction_band_bottom_percent": {"Pu 5f": 77, "O 2p": 18, "La 5d": 1, "Ba 5d": 1, "La 4f": 1, "the rest": 2}, "shares_of_the_highest_filled_state_percent": {"O 2p": 84, "Pu 5f": 5, "La 4f": 1, "the rest": 10}, "shares_of_the_lowest_empty_state_percent": {"Pu 5f": 80, "O 2p": 13, "La 5d": 2, "Ba 5d": 2, "the rest": 2}, "other_spins_edge_below_the_valence_band_top_eV": 0.03, "other_spins_edge_above_the_conduction_band_bottom_eV": 0.21, "top_and_bottom_have_opposite_spins": true}, "structure": {"cell": {"a": 6.09, "c": 10.26}, "sites": [["Ba", "2b", 0, 0, 0], ["La", "2c", "1/3", "2/3", 0.25], ["Pu", "2d", "2/3", "1/3", 0.25], ["O", "12i", 0.0493, 0.3975, 0.6446]], "relaxed_in": "r²SCAN+U (U = 1 eV on Pu)", "starting_structure": "a calculated one from the Alexandria database"}, "ground_state": {"method": "r²SCAN+U", "program": "dft", "energy_above_hull_meV_per_atom": 105, "magnetic_order": "ferromagnetic", "kind_of_order_is_decided_in_this_method": false}, "notes_on_the_results": {"notes": ["The highest energy at which Ba 5p holds most of the states is −10.26 eV, and the next band begins 6.75 eV above that.", "The remaining notes are on the crystal's structure and ground state.", "The ground state's moments on plutonium are the spins alone, without the orbital moments that spin–orbit coupling brings. The real moments on plutonium, and their order, may be quite different, or they may vanish.", "The magnetic order is undecided, since the lowest states are too close to rank with confidence.", "The electrons with a U may settle in several states, and this is the lowest that a search found in this cell."]}, "run_times": {"this_property": ["r²SCAN+U single point with density of states, 2 runs (18 atoms, 75 k-points, 726-point k-mesh for the density of states, spin-polarised): 88 s to 2.3 min each on 16 vCPUs (Intel Xeon).", "Of these, the runs added for the analysis of the shells (methods run: r²SCAN+U) used 23 vCPU-minutes.", "Of these, the runs added for the analysis of the band edges (methods run: r²SCAN+U) used 37 vCPU-minutes.", "A calculation may also rest on runs that weren't added for it."]}}